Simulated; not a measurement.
{"formula": "CoIr3", "space_group": "Pmmm", "property": "electric field gradients and quadrupole couplings", "method": {"name": "r²SCAN", "program": "dft", "known_error": "These runs use the DFT code's usual PAW data, as the ground state did."}, "notes": ["The gradients are for atoms at rest. Vzz is the tensor's principal value of largest size. A coupling is the size of eQVzz/h, for the isotope's tabulated quadrupole moment Q (Stone, IAEA, INDC(NDS)-0833, 2021). A site's number counts its element's sites in the structure's order.", "Spin–orbit coupling is left out, which can move the gradients at and beside Ir. In our tests it moved some heavy elements' by next to nothing, and Bi's in Bi₂Se₃ by over half.", "The remaining notes are on the crystal's structure and ground state.", "r²SCAN puts the magnetic metals Cr, Fe and Co too low in energy beside many of their compounds, so one that has been made can seem unstable, most of all where that element is among its competing phases.", "r²SCAN can give a metal moments that are too large, or that the real one lacks, and can choose the wrong order."], "caution": "Some of these results are doubtful; see the notes after them.", "values": {"sites": {"Co": {"Vzz_1e21_V_per_m2": 2.17, "asymmetry": 0.28, "isotope": "59Co", "quadrupole_coupling_size_MHz": 22.0, "highest_NQR_line_MHz": 4.68}, "Ir1": {"Vzz_1e21_V_per_m2": 2.57, "asymmetry": 0.4, "Vzz_axis": "along a (towards a neighbouring Ir)", "isotope": "191Ir", "quadrupole_coupling_size_MHz": 50.7, "highest_NQR_line_MHz": 26.0}, "Ir2": {"Vzz_1e21_V_per_m2": 4.88, "asymmetry": 0.24, "Vzz_axis": "along b", "isotope": "191Ir", "quadrupole_coupling_size_MHz": 96.2, "highest_NQR_line_MHz": 48.6}}}, "structure": {"cell": {"a": 2.691, "b": 3.757, "c": 5.337}, "sites": [["Co", "1a", 0, 0, 0], ["Ir", "1c", 0, 0, 0.5], ["Ir", "2t", 0.5, 0.5, 0.2442]], "relaxed_in": "r²SCAN", "starting_structure": "a calculated one from the Alexandria database"}, "ground_state": {"method": "r²SCAN", "program": "dft", "energy_above_hull_meV_per_atom": 26, "magnetic_order": "antiferromagnetic", "kind_of_order_is_decided_in_this_method": false}, "notes_on_the_results": {"notes": ["By Löwdin's projections in the DFT code, Ir1's d orbitals hold 7.86 electrons, and dxy + dx²−y² − (dxz + dyz)/2 − dz² is +0.07, with z along the axis of Vzz; Ir2's d orbitals hold 7.92 electrons, and dxy + dx²−y² − (dxz + dyz)/2 − dz² is −0.04, with z along the axis of Vzz. These counts move charge from anions to cations, so they compare only between sites with like neighbours, and to about 0.03 electron. A positive imbalance makes Vzz more positive, but uneven p orbitals, which aren't counted, often outweigh it.", "The gradient at Ir1 and Ir2 is less sure than the known error says.", "At Co, a coarser mesh of k-points may change the gradient by up to a quarter, or by 0.04 × 10²¹ V/m² where it is small.", "The gradients are those of the magnetic state, whose order, uneven filling of the orbitals or slight distortion can give a site a gradient or an asymmetry that the structure's symmetry forbids. Where it makes a site's atoms differ, the largest is given. Vzz runs from +3.60 to +4.88 at Ir2. An NQR line leaves out the hyperfine field of that order, which would split it.", "The remaining notes are on the crystal's structure and ground state.", "Another structure of this formula, one built by analogy with a form of NiIr₃, in space group I4/mmm, lies 23 meV per atom below the crystal.", "The magnetic order is undecided, since the lowest states are too close to rank with confidence.", "In its magnetic order, a distortion shifts atoms by up to 0.04 Å, which is averaged out in the structure that is given."]}, "run_times": {"this_property": ["r²SCAN single point with electric field gradients (16 atoms, 900 k-points, spin-polarised): 3.8 min on 16 vCPUs (Intel Xeon).", "r²SCAN single point with electric field gradients on a coarser k-mesh as a check (16 atoms, 400 k-points, spin-polarised): 1.8 min on 16 vCPUs (Intel Xeon).", "r²SCAN single point (16 atoms, 1,000 k-points, spin-polarised): 92 s on 16 vCPUs (AMD EPYC).", "Together these used 1.9 vCPU-hours."]}}